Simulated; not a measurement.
{"formula": "YPdIn2", "space_group": "Cmcm", "property": "plasma frequency and Fermi velocity", "method": {"name": "r²SCAN", "program": "The DFT code and BoltzTraP2 26.3.1", "known_error": "In our tests on 28 metals, its plasma frequencies missed the measured ones by 13% in the median and were mostly too high, most of all in the magnets Fe and FeSn, at 1.7 and 2.6 times the measured."}, "notes": ["BoltzTraP2 interpolated the bands from 505 irreducible k-points. The sums over the Fermi surface are at 300 K, without spin–orbit coupling. The plasma frequency is Drude's, unscreened. All electrons are taken to have one mean free path λ, which isn't calculated. Correlations that make electrons heavier are left out."], "structure": {"cell": {"a": 4.507, "b": 10.574, "c": 7.388}, "sites": [["Y", "4c", 0, 0.0746, 0.25], ["Pd", "4c", 0, 0.792, 0.25], ["In", "8f", 0, 0.3625, 0.0492]], "relaxed_in": "r²SCAN", "starting_structure": "a calculated one from the Alexandria database"}, "values": {"plasma_frequency_eV": 3.77, "rms_fermi_velocity_1e5_m_per_s": 5.48, "resistivity_times_mean_free_path_1e-16_ohm_m2": 20.2, "lowest_plasma_frequency_eV": 3.07, "highest_plasma_frequency_eV": 4.37, "resistivity_times_mean_free_path_along_best_axis_1e-16_ohm_m2": 15.3, "resistivity_times_mean_free_path_along_worst_axis_1e-16_ohm_m2": 28.1}, "ground_state": {"method": "r²SCAN", "program": "dft", "energy_above_hull_meV_per_atom": 8, "magnetic_order": "none"}, "notes_on_the_results": {"notes": ["The plasma frequency is 4.37 eV along a, 3.77 along b and 3.07 along c, with a root mean square of 3.77. On their own k-mesh, these sums have 0.40 states per eV and atom at the Fermi level.", "The resistivity times λ is 15.3 × 10⁻¹⁶ Ω m² along a, 21.1 along b and 28.1 along c, with a harmonic mean of 20.2.", "The remaining notes are on the crystal's structure and ground state.", "The crystal lies 8 meV per atom above another structure of this formula, one built by analogy with a form of TbPdIn₂, in space group I4mm."]}, "run_times": {"this_property": ["r²SCAN single point with band energies (8 atoms, 240 k-points, bands at 90 k-points): 22 s on 4 vCPUs (AMD EPYC).", "r²SCAN single point with band energies, 4 runs (8 atoms, 240 k-points): from 12 s (bands at 228 k-points) to 19 s (bands at 320 k-points) on 16 vCPUs, summing to 62 s.", "BoltzTraP2, band interpolation and Boltzmann transport, 3 runs (8 atoms, 5 bands): from 5 s (90 irreducible k-points) to 8 s (505 irreducible k-points) on 4 vCPUs (AMD EPYC), summing to 19 s.", "Together these used 19 vCPU-minutes."]}}